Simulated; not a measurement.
{"series": "CH2C* → CHC* + H*, on the clean faces of conductors", "what_changes": "the face", "about": "These values are gathered from the members' own records, and the series may have further members that aren't given here. A pair of members is compared in the methods that have both. The methods disagree on it if two put it in opposite orders, each by more than any stated margin, and it's otherwise too close to tell if one is within that margin. Signs are counted likewise. A percentage is null where the mean size is within the margin. Agreement between methods doesn't show that they're right.", "quantities": [{"quantity": "the reaction's energy, in eV", "methods_and_checks": ["Plane-wave PAW DFT. rev-vdW-DF2 made the structures and vibrations, from starts that learned potentials proposed, and r²SCAN+rVV10, optB88-vdW and RPBE are single points on those structures. optB88-vdW is close kin to rev-vdW-DF2, so their agreement shows little, and RPBE has no dispersion, so it binds large fragments too weakly. A star marks what is adsorbed. Each fragment is alone in its cell on a clean face, where a film that grows is crowded and rough. Energies are electronic, with no zero-point energy unless they say so. Against 9 binding energies of H, O and small molecules on Ru, Rh and Ir, derived from measurements, the mean absolute error was 0.33 eV (29% of the mean size) in rev-vdW-DF2, 0.49 (43%) in r²SCAN+rVV10, 0.33 (29%) in optB88-vdW and 0.29 (25%) in RPBE. In rev-vdW-DF2, all of them were too strong. RPBE's error is mostly that of NH₃ and two alkanes, which it binds too weakly or not at all. In rev-vdW-DF2, 7 differences between them of over 0.2 eV (0.61 on average) were 25% off, and 100% had the right sign. So rev-vdW-DF2 missed our pass mark (0.2 eV and 25%, with differences under 50% off and 85% right in sign). Trends between faces are barely tested. No measured case had a halogen, a precursor or a large ligand, or was on Mo or a compound."], "members": [{"member": "Al₃Sc(111)", "rev-vdW-DF2": 0.2, "r²SCAN+rVV10": 0.03, "optB88-vdW": 0.19, "RPBE": 0.46}, {"member": "Al₃Ta(110)", "rev-vdW-DF2": 0.8, "r²SCAN+rVV10": 0.82, "optB88-vdW": 0.8, "RPBE": 0.76}, {"member": "Al₃Ti(110)", "rev-vdW-DF2": 0.49, "r²SCAN+rVV10": 0.5, "optB88-vdW": 0.52, "RPBE": 0.69}, {"member": "C49-TiSi₂(021)", "rev-vdW-DF2": 0.01, "r²SCAN+rVV10": 0.05, "optB88-vdW": 0.04, "RPBE": 0.21}, {"member": "C54-TiSi₂(111)", "rev-vdW-DF2": 0.28, "r²SCAN+rVV10": 0.36, "optB88-vdW": 0.37, "RPBE": 0.53}, {"member": "C54-TiSi₂(131)", "rev-vdW-DF2": 0.49, "r²SCAN+rVV10": 0.53, "optB88-vdW": 0.55, "RPBE": 0.68}, {"member": "Co(0001)", "rev-vdW-DF2": -0.21, "r²SCAN+rVV10": -0.42, "optB88-vdW": -0.1, "RPBE": -0.03}, {"member": "CoAl(110)", "rev-vdW-DF2": -0.02, "r²SCAN+rVV10": -0.06, "optB88-vdW": 0.0, "RPBE": 0.16}, {"member": "CoSi(100)", "rev-vdW-DF2": 0.65, "r²SCAN+rVV10": 0.64, "optB88-vdW": 0.62, "RPBE": 0.52}, {"member": "CoSi₂(110)", "rev-vdW-DF2": 0.41, "r²SCAN+rVV10": 0.14, "optB88-vdW": 0.56, "RPBE": 0.53}, {"member": "CoSi₂(111)", "rev-vdW-DF2": 0.11, "r²SCAN+rVV10": -0.08, "optB88-vdW": 0.19, "RPBE": 0.24}, {"member": "CsCl-type RuSi(110)", "rev-vdW-DF2": 0.85, "r²SCAN+rVV10": 0.84, "optB88-vdW": 0.92, "RPBE": 0.91}, {"member": "Cu(111)", "rev-vdW-DF2": 0.34, "r²SCAN+rVV10": 0.08, "optB88-vdW": 0.42, "RPBE": 0.51}, {"member": "D0₂₃-ZrAl₃(110)", "rev-vdW-DF2": 0.55, "r²SCAN+rVV10": 0.56, "optB88-vdW": 0.56, "RPBE": 0.6}, {"member": "HfN(100)", "rev-vdW-DF2": -0.29, "r²SCAN+rVV10": -0.43, "optB88-vdW": -0.42, "RPBE": -0.42}, {"member": "HfSi(210)", "rev-vdW-DF2": 0.57, "r²SCAN+rVV10": 0.55, "optB88-vdW": 0.65, "RPBE": 0.74}, {"member": "Ir(100)", "rev-vdW-DF2": -0.34, "r²SCAN+rVV10": -0.43, "optB88-vdW": -0.3, "RPBE": -0.23}, {"member": "Ir(111)", "rev-vdW-DF2": 0.66, "r²SCAN+rVV10": 0.58, "optB88-vdW": 0.72, "RPBE": 0.75}, {"member": "Ir(211)", "rev-vdW-DF2": -0.62, "r²SCAN+rVV10": -0.75, "optB88-vdW": -0.48, "RPBE": -0.38}, {"member": "IrAl(110)", "rev-vdW-DF2": -0.04, "r²SCAN+rVV10": -0.23, "optB88-vdW": 0.04, "RPBE": 0.1}, {"member": "IrSi(011)", "rev-vdW-DF2": 0.34, "r²SCAN+rVV10": 0.0, "optB88-vdW": 0.52, "RPBE": 0.53}, {"member": "MnP-type RhSi(011)", "rev-vdW-DF2": 0.24, "r²SCAN+rVV10": 0.19, "optB88-vdW": 0.2, "RPBE": 0.31}, {"member": "Mo(110)", "rev-vdW-DF2": -0.94, "r²SCAN+rVV10": -1.05, "optB88-vdW": -0.9, "RPBE": -0.88}, {"member": "Mo(111)", "rev-vdW-DF2": -0.67, "r²SCAN+rVV10": -0.82, "optB88-vdW": -0.56, "RPBE": -0.49}, {"member": "Mo(321)", "rev-vdW-DF2": -0.71, "r²SCAN+rVV10": -0.8, "optB88-vdW": -0.7, "RPBE": -0.75}, {"member": "Mo₃Si(110)", "rev-vdW-DF2": 0.57, "r²SCAN+rVV10": 0.54, "optB88-vdW": 0.68, "RPBE": 0.81}, {"member": "Mo₅Si₃(110)", "rev-vdW-DF2": 0.29, "r²SCAN+rVV10": 0.34, "optB88-vdW": 0.32, "RPBE": 0.47}, {"member": "NbSi₂(10-12)", "rev-vdW-DF2": -0.15, "r²SCAN+rVV10": -0.25, "optB88-vdW": -0.16, "RPBE": -0.12}, {"member": "Ni(111)", "rev-vdW-DF2": -0.03, "r²SCAN+rVV10": -0.11, "optB88-vdW": 0.08, "RPBE": 0.16}, {"member": "NiAl(100)", "rev-vdW-DF2": -0.05, "r²SCAN+rVV10": 0.01, "optB88-vdW": -0.11, "RPBE": 0.05}, {"member": "NiAl(110)", "rev-vdW-DF2": 0.18, "r²SCAN+rVV10": 0.01, "optB88-vdW": 0.21, "RPBE": 0.39}, {"member": "NiSi(010)", "rev-vdW-DF2": 0.66, "r²SCAN+rVV10": 0.62, "optB88-vdW": 0.68, "RPBE": 0.75}, {"member": "NiSi(111)", "rev-vdW-DF2": 0.51, "r²SCAN+rVV10": 0.53, "optB88-vdW": 0.51, "RPBE": 0.53}, {"member": "NiSi₂(111)", "rev-vdW-DF2": 0.66, "r²SCAN+rVV10": 0.55, "optB88-vdW": 0.64, "RPBE": 0.67}, {"member": "Ni₂Al₃(10-11)", "rev-vdW-DF2": 0.59, "r²SCAN+rVV10": 0.63, "optB88-vdW": 0.54, "RPBE": 0.65}, {"member": "Pt(111)", "rev-vdW-DF2": 0.87, "r²SCAN+rVV10": 0.76, "optB88-vdW": 1.0, "RPBE": 1.04}, {"member": "PtSi(011)", "note": "CH2C* moves an atom of the slab by 1.03 Å, so it doesn't simply lie on the face as that was cut.", "rev-vdW-DF2": -0.18, "r²SCAN+rVV10": -0.32, "optB88-vdW": -0.2, "RPBE": -0.2}, {"member": "Rh(100)", "rev-vdW-DF2": -0.15, "r²SCAN+rVV10": -0.25, "optB88-vdW": -0.1, "RPBE": -0.04}, {"member": "Rh(111)", "rev-vdW-DF2": 0.33, "r²SCAN+rVV10": 0.25, "optB88-vdW": 0.46, "RPBE": 0.49}, {"member": "Rh(211)", "rev-vdW-DF2": -0.51, "r²SCAN+rVV10": -0.59, "optB88-vdW": -0.46, "RPBE": -0.46}, {"member": "RhAl(110)", "rev-vdW-DF2": -0.06, "r²SCAN+rVV10": -0.22, "optB88-vdW": 0.02, "RPBE": 0.03}, {"member": "Ru(0001)", "rev-vdW-DF2": -0.1, "r²SCAN+rVV10": -0.18, "optB88-vdW": 0.03, "RPBE": 0.05}, {"member": "Ru(10-11)", "rev-vdW-DF2": -0.31, "r²SCAN+rVV10": -0.41, "optB88-vdW": -0.2, "RPBE": -0.21}, {"member": "Ru(10-15)", "rev-vdW-DF2": -0.49, "r²SCAN+rVV10": -0.56, "optB88-vdW": -0.47, "RPBE": -0.48}, {"member": "RuAl(100)", "rev-vdW-DF2": 0.17, "r²SCAN+rVV10": 0.38, "optB88-vdW": 0.09, "RPBE": 0.11}, {"member": "RuAl(110)", "rev-vdW-DF2": -0.1, "r²SCAN+rVV10": -0.23, "optB88-vdW": -0.06, "RPBE": 0.09}, {"member": "ScSi(010)", "rev-vdW-DF2": 0.16, "r²SCAN+rVV10": 0.18, "optB88-vdW": 0.1, "RPBE": 0.14}, {"member": "TaSi₂(10-12)", "rev-vdW-DF2": -0.01, "r²SCAN+rVV10": -0.11, "optB88-vdW": -0.02, "RPBE": 0.03}, {"member": "TiN(100)", "rev-vdW-DF2": 1.06, "r²SCAN+rVV10": 0.86, "optB88-vdW": 0.84, "RPBE": 0.67}, {"member": "TiSi(210)", "rev-vdW-DF2": 0.31, "r²SCAN+rVV10": 0.31, "optB88-vdW": 0.38, "RPBE": 0.53}, {"member": "Ti₅Si₃(0001)", "note": "CH2C* has no spin in r²SCAN+rVV10, which would make the slab a stronger magnet. Its energy includes rev-vdW-DF2's change with spin less the clean slab's, of -0.01 eV. CH2C* had the program's warning on its electronic state: changed order, unconfirmed state. CH2C* has an atom of C sunk below the slab's outer ones, and lies 0.22 eV in rev-vdW-DF2 under its lowest pose without that. Sites under a face weren't sought, so another face's or fragment's may have been missed. CHC* has no spin in r²SCAN+rVV10, which would make the slab a stronger magnet. Its energy includes rev-vdW-DF2's change with spin less the clean slab's, of -0.01 eV. CHC* had the program's warning on its electronic state: unconfirmed state. H* has no spin in r²SCAN+rVV10, which would make the slab a stronger magnet. Its energy includes rev-vdW-DF2's change with spin less the clean slab's, of -0.03 eV. H* had the program's warning on its electronic state: changed order, unconfirmed state.", "rev-vdW-DF2": -1.54, "r²SCAN+rVV10": -1.7, "optB88-vdW": -1.61, "RPBE": -1.95}, {"member": "W(110)", "rev-vdW-DF2": -1.12, "r²SCAN+rVV10": -1.32, "optB88-vdW": -1.05, "RPBE": -1.09}, {"member": "ZrSi₂(021)", "rev-vdW-DF2": -0.01, "r²SCAN+rVV10": -0.14, "optB88-vdW": 0.0, "RPBE": 0.07}, {"member": "hexagonal MoSi₂(10-11)", "rev-vdW-DF2": -0.06, "r²SCAN+rVV10": -0.18, "optB88-vdW": -0.04, "RPBE": 0.16}, {"member": "tetragonal MoSi₂(110)", "rev-vdW-DF2": 0.93, "r²SCAN+rVV10": 0.97, "optB88-vdW": 1.01, "RPBE": 1.03}, {"member": "tetragonal MoSi₂(112)", "note": "CH2C* moves distant atoms of the slab by up to 0.45 Å, so its energy may include a change of the face itself.", "rev-vdW-DF2": -0.09, "r²SCAN+rVV10": -0.16, "optB88-vdW": -0.11, "RPBE": -0.11}, {"member": "tetragonal WSi₂(112)", "note": "CH2C* moves distant atoms of the slab by up to 0.43 Å, so its energy may include a change of the face itself.", "rev-vdW-DF2": -0.21, "r²SCAN+rVV10": -0.32, "optB88-vdW": -0.22, "RPBE": -0.24}, {"member": "β-Mo₂N(001)", "rev-vdW-DF2": 0.39, "r²SCAN+rVV10": 0.47, "optB88-vdW": 0.46, "RPBE": 0.58}, {"member": "γ-TiAl(110)", "rev-vdW-DF2": -0.52, "r²SCAN+rVV10": -0.59, "optB88-vdW": -0.48, "RPBE": -0.3}, {"member": "δ-Ni₂Si(100)", "rev-vdW-DF2": 0.62, "r²SCAN+rVV10": 0.65, "optB88-vdW": 0.6, "RPBE": 0.57}, {"member": "ε-TaN(10-11)", "rev-vdW-DF2": -0.48, "r²SCAN+rVV10": -0.58, "optB88-vdW": -0.41, "RPBE": -0.18}, {"member": "η₂-CuAl(001)", "rev-vdW-DF2": 0.54, "r²SCAN+rVV10": 0.46, "optB88-vdW": 0.5, "RPBE": 0.63}, {"member": "θ-CuAl₂(001)", "note": "CHC* moves distant atoms of the slab by up to 0.54 Å, so its energy may include a change of the face itself.", "rev-vdW-DF2": 0.86, "r²SCAN+rVV10": 1.06, "optB88-vdW": 0.76, "RPBE": 0.89}, {"member": "θ-CuAl₂(101)", "note": "CH2C* moves an atom of the slab by 0.76 Å, so it doesn't simply lie on the face as that was cut.", "rev-vdW-DF2": 0.36, "r²SCAN+rVV10": 0.12, "optB88-vdW": 0.4, "RPBE": 0.59}], "agreement": {"margin": 0.05, "all methods but RPBE": {"on_each_member's_sign": {"agree": 50, "disagree": 2, "too_close_to_tell": 12}, "on_each_pair's_order": {"agree": 1732, "disagree": 71, "too_close_to_tell": 213}}, "all methods": {"on_each_member's_sign": {"agree": 47, "disagree": 7, "too_close_to_tell": 10}, "on_each_pair's_order": {"agree": 1663, "disagree": 120, "too_close_to_tell": 233}}, "r²SCAN+rVV10 against rev-vdW-DF2": {"on_each_member's_sign": {"agree": 53, "disagree": 1, "too_close_to_tell": 10}, "on_each_pair's_order": {"agree": 1797, "disagree": 28, "too_close_to_tell": 191}, "mean_difference": -0.0744, "mean_absolute_difference_as_percent_of_the_mean_size": 24.6, "mean_absolute_difference_in_changes_between_members_as_percent_of_their_mean_size": 19.8}, "optB88-vdW against rev-vdW-DF2": {"on_each_member's_sign": {"agree": 54, "disagree": 0, "too_close_to_tell": 10}, "on_each_pair's_order": {"agree": 1806, "disagree": 7, "too_close_to_tell": 203}, "mean_difference": 0.0309, "mean_absolute_difference_as_percent_of_the_mean_size": 14.7, "mean_absolute_difference_in_changes_between_members_as_percent_of_their_mean_size": 13.6}, "RPBE against rev-vdW-DF2": {"on_each_member's_sign": {"agree": 51, "disagree": 2, "too_close_to_tell": 11}, "on_each_pair's_order": {"agree": 1753, "disagree": 41, "too_close_to_tell": 222}, "mean_difference": 0.0908, "mean_absolute_difference_as_percent_of_the_mean_size": 31.4, "mean_absolute_difference_in_changes_between_members_as_percent_of_their_mean_size": 23.8}}}, {"quantity": "the barrier, as the rise from the reactants to the highest of them, the top and the products, in eV", "methods_and_checks": ["Plane-wave PAW DFT. rev-vdW-DF2 made the structures and vibrations, from starts that learned potentials proposed, and r²SCAN+rVV10, optB88-vdW and RPBE are single points on those structures. optB88-vdW is close kin to rev-vdW-DF2, so their agreement shows little, and RPBE has no dispersion, so it binds large fragments too weakly. A star marks what is adsorbed. Each fragment is alone in its cell on a clean face, where a film that grows is crowded and rough. Energies are electronic, with no zero-point energy unless they say so. Against 15 barriers of small molecules on Ru, Rh, Ir and NiAl, derived from measurements (three are those of functionals that match molecular beams, one of them RPBE), the mean absolute error was 0.41 eV (46% of the mean size) in rev-vdW-DF2, 0.50 (55%) in r²SCAN+rVV10, 0.35 (39%) in optB88-vdW and 0.16 (18%) in RPBE. On average rev-vdW-DF2 put the 7 from the gas 0.56 eV (77%) too low, the 5 splittings on the surface 0.29 eV (31%) too low and the 3 recombinations 0.28 eV (22%) too high. In rev-vdW-DF2, 29 differences between them of over 0.2 eV (0.87 on average) were 58% off, and 86% had the right sign. So rev-vdW-DF2 missed our pass mark (0.2 eV and 25%, with differences under 50% off and 85% right in sign). RPBE met it. Trends between faces are barely tested. No measured case had a halogen, a precursor or a large ligand, or was on Mo or a silicide."], "members": [{"member": "Al₃Sc(111)", "rev-vdW-DF2": 1.01, "r²SCAN+rVV10": 1.01, "optB88-vdW": 1.06, "RPBE": 1.13}, {"member": "Al₃Ta(110)", "rev-vdW-DF2": 1.28, "r²SCAN+rVV10": 1.34, "optB88-vdW": 1.3, "RPBE": 1.32}, {"member": "Al₃Ti(110)", "rev-vdW-DF2": 1.21, "r²SCAN+rVV10": 1.26, "optB88-vdW": 1.23, "RPBE": 1.3}, {"member": "C49-TiSi₂(021)", "rev-vdW-DF2": 0.73, "r²SCAN+rVV10": 0.88, "optB88-vdW": 0.8, "RPBE": 0.95}, {"member": "C54-TiSi₂(111)", "rev-vdW-DF2": 1.06, "r²SCAN+rVV10": 1.2, "optB88-vdW": 1.1, "RPBE": 1.28}, {"member": "C54-TiSi₂(131)", "rev-vdW-DF2": 1.07, "r²SCAN+rVV10": 1.12, "optB88-vdW": 1.13, "RPBE": 1.2}, {"member": "Co(0001)", "rev-vdW-DF2": 0.66, "r²SCAN+rVV10": 0.54, "optB88-vdW": 0.79, "RPBE": 0.85}, {"member": "CoAl(110)", "rev-vdW-DF2": 0.9, "r²SCAN+rVV10": 0.91, "optB88-vdW": 0.95, "RPBE": 0.97}, {"member": "CoSi(100)", "rev-vdW-DF2": 0.84, "r²SCAN+rVV10": 0.85, "optB88-vdW": 0.92, "RPBE": 1.0}, {"member": "CoSi₂(110)", "rev-vdW-DF2": 1.16, "r²SCAN+rVV10": 0.96, "optB88-vdW": 1.36, "RPBE": 1.21}, {"member": "CoSi₂(111)", "rev-vdW-DF2": 1.04, "r²SCAN+rVV10": 0.92, "optB88-vdW": 1.19, "RPBE": 1.31}, {"member": "CsCl-type RuSi(110)", "rev-vdW-DF2": 1.44, "r²SCAN+rVV10": 1.44, "optB88-vdW": 1.54, "RPBE": 1.51}, {"member": "Cu(111)", "rev-vdW-DF2": 1.18, "r²SCAN+rVV10": 1.03, "optB88-vdW": 1.27, "RPBE": 1.33}, {"member": "D0₂₃-ZrAl₃(110)", "rev-vdW-DF2": 1.2, "r²SCAN+rVV10": 1.27, "optB88-vdW": 1.22, "RPBE": 1.26}, {"member": "HfN(100)", "rev-vdW-DF2": 0.34, "r²SCAN+rVV10": 0.34, "optB88-vdW": 0.29, "RPBE": 0.29}, {"member": "HfSi(210)", "rev-vdW-DF2": 1.04, "r²SCAN+rVV10": 1.11, "optB88-vdW": 1.12, "RPBE": 1.21}, {"member": "Ir(100)", "rev-vdW-DF2": 0.41, "r²SCAN+rVV10": 0.37, "optB88-vdW": 0.44, "RPBE": 0.5}, {"member": "Ir(111)", "rev-vdW-DF2": 1.44, "r²SCAN+rVV10": 1.46, "optB88-vdW": 1.5, "RPBE": 1.55}, {"member": "Ir(211)", "rev-vdW-DF2": 0.27, "r²SCAN+rVV10": 0.2, "optB88-vdW": 0.4, "RPBE": 0.5}, {"member": "IrAl(110)", "rev-vdW-DF2": 1.06, "r²SCAN+rVV10": 0.98, "optB88-vdW": 1.15, "RPBE": 1.13}, {"member": "IrSi(011)", "rev-vdW-DF2": 1.17, "r²SCAN+rVV10": 1.23, "optB88-vdW": 1.24, "RPBE": 1.28}, {"member": "MnP-type RhSi(011)", "rev-vdW-DF2": 1.13, "r²SCAN+rVV10": 1.17, "optB88-vdW": 1.2, "RPBE": 1.29}, {"member": "Mo(110)", "note": "The saddle's mode hardly changes the reacting C–H distance, so it's mainly another motion, such as a turn, a slide or an approach to the slab.", "rev-vdW-DF2": 0.1, "r²SCAN+rVV10": 0.08, "optB88-vdW": 0.13, "RPBE": 0.14}, {"member": "Mo(111)", "rev-vdW-DF2": 0.3, "r²SCAN+rVV10": 0.23, "optB88-vdW": 0.45, "RPBE": 0.51}, {"member": "Mo(321)", "rev-vdW-DF2": 0.44, "r²SCAN+rVV10": 0.48, "optB88-vdW": 0.52, "RPBE": 0.49}, {"member": "Mo₃Si(110)", "rev-vdW-DF2": 1.1, "r²SCAN+rVV10": 1.12, "optB88-vdW": 1.21, "RPBE": 1.2}, {"member": "Mo₅Si₃(110)", "rev-vdW-DF2": 1.09, "r²SCAN+rVV10": 1.2, "optB88-vdW": 1.16, "RPBE": 1.28}, {"member": "NbSi₂(10-12)", "rev-vdW-DF2": 0.73, "r²SCAN+rVV10": 0.75, "optB88-vdW": 0.76, "RPBE": 0.77}, {"member": "Ni(111)", "rev-vdW-DF2": 0.84, "r²SCAN+rVV10": 0.75, "optB88-vdW": 0.96, "RPBE": 1.01}, {"member": "NiAl(100)", "rev-vdW-DF2": 0.9, "r²SCAN+rVV10": 0.95, "optB88-vdW": 0.88, "RPBE": 1.01}, {"member": "NiAl(110)", "rev-vdW-DF2": 0.9, "r²SCAN+rVV10": 0.83, "optB88-vdW": 0.93, "RPBE": 1.11}, {"member": "NiSi(010)", "rev-vdW-DF2": 1.42, "r²SCAN+rVV10": 1.47, "optB88-vdW": 1.46, "RPBE": 1.5}, {"member": "NiSi(111)", "rev-vdW-DF2": 1.58, "r²SCAN+rVV10": 1.68, "optB88-vdW": 1.59, "RPBE": 1.65}, {"member": "NiSi₂(111)", "rev-vdW-DF2": 1.49, "r²SCAN+rVV10": 1.44, "optB88-vdW": 1.45, "RPBE": 1.41}, {"member": "Ni₂Al₃(10-11)", "rev-vdW-DF2": 1.58, "r²SCAN+rVV10": 1.64, "optB88-vdW": 1.55, "RPBE": 1.7}, {"member": "Pt(111)", "rev-vdW-DF2": 1.5, "r²SCAN+rVV10": 1.52, "optB88-vdW": 1.55, "RPBE": 1.62}, {"member": "PtSi(011)", "note": "CH2C* moves an atom of the slab by 1.03 Å, so it doesn't simply lie on the face as that was cut.", "rev-vdW-DF2": 0.81, "r²SCAN+rVV10": 0.79, "optB88-vdW": 0.86, "RPBE": 0.88}, {"member": "Rh(100)", "rev-vdW-DF2": 0.5, "r²SCAN+rVV10": 0.45, "optB88-vdW": 0.58, "RPBE": 0.59}, {"member": "Rh(111)", "rev-vdW-DF2": 1.2, "r²SCAN+rVV10": 1.17, "optB88-vdW": 1.34, "RPBE": 1.34}, {"member": "Rh(211)", "rev-vdW-DF2": 0.27, "r²SCAN+rVV10": 0.26, "optB88-vdW": 0.33, "RPBE": 0.31}, {"member": "RhAl(110)", "rev-vdW-DF2": 0.96, "r²SCAN+rVV10": 0.86, "optB88-vdW": 1.05, "RPBE": 1.05}, {"member": "Ru(0001)", "rev-vdW-DF2": 0.81, "r²SCAN+rVV10": 0.77, "optB88-vdW": 0.94, "RPBE": 0.93}, {"member": "Ru(10-11)", "rev-vdW-DF2": 0.39, "r²SCAN+rVV10": 0.37, "optB88-vdW": 0.46, "RPBE": 0.46}, {"member": "Ru(10-15)", "rev-vdW-DF2": 0.26, "r²SCAN+rVV10": 0.26, "optB88-vdW": 0.3, "RPBE": 0.29}, {"member": "RuAl(100)", "rev-vdW-DF2": 0.81, "r²SCAN+rVV10": 1.03, "optB88-vdW": 0.74, "RPBE": 0.81}, {"member": "RuAl(110)", "rev-vdW-DF2": 0.77, "r²SCAN+rVV10": 0.76, "optB88-vdW": 0.8, "RPBE": 0.78}, {"member": "ScSi(010)", "rev-vdW-DF2": 0.89, "r²SCAN+rVV10": 0.98, "optB88-vdW": 0.89, "RPBE": 0.96}, {"member": "TaSi₂(10-12)", "note": "The top moves an atom of the slab by 1.05 Å, so it doesn't simply lie on the face as that was cut.", "rev-vdW-DF2": 1.13, "r²SCAN+rVV10": 1.16, "optB88-vdW": 1.12, "RPBE": 1.19}, {"member": "TiN(100)", "rev-vdW-DF2": 1.64, "r²SCAN+rVV10": 1.49, "optB88-vdW": 1.43, "RPBE": 1.4}, {"member": "TiSi(210)", "rev-vdW-DF2": 1.02, "r²SCAN+rVV10": 1.06, "optB88-vdW": 1.11, "RPBE": 1.17}, {"member": "Ti₅Si₃(0001)", "note": "CH2C* has no spin in r²SCAN+rVV10, which would make the slab a stronger magnet. Its energy includes rev-vdW-DF2's change with spin less the clean slab's, of -0.01 eV. CH2C* had the program's warning on its electronic state: changed order, unconfirmed state. CH2C* has an atom of C sunk below the slab's outer ones, and lies 0.22 eV in rev-vdW-DF2 under its lowest pose without that. Sites under a face weren't sought, so another face's or fragment's may have been missed. CHC* has no spin in r²SCAN+rVV10, which would make the slab a stronger magnet. Its energy includes rev-vdW-DF2's change with spin less the clean slab's, of -0.01 eV. CHC* had the program's warning on its electronic state: unconfirmed state. H* has no spin in r²SCAN+rVV10, which would make the slab a stronger magnet. Its energy includes rev-vdW-DF2's change with spin less the clean slab's, of -0.03 eV. H* had the program's warning on its electronic state: changed order, unconfirmed state. The top has no spin in r²SCAN+rVV10, which would make the slab a stronger magnet. Its energy includes rev-vdW-DF2's change with spin less the clean slab's, of -0.03 eV. The top had the program's warning on its electronic state: unconfirmed state.", "rev-vdW-DF2": 0.53, "r²SCAN+rVV10": 0.5, "optB88-vdW": 0.48, "RPBE": 0.09}, {"member": "W(110)", "rev-vdW-DF2": 0.18, "r²SCAN+rVV10": 0.11, "optB88-vdW": 0.23, "RPBE": 0.21}, {"member": "ZrSi₂(021)", "rev-vdW-DF2": 0.96, "r²SCAN+rVV10": 0.94, "optB88-vdW": 1.01, "RPBE": 1.05}, {"member": "hexagonal MoSi₂(10-11)", "rev-vdW-DF2": 1.41, "r²SCAN+rVV10": 1.39, "optB88-vdW": 1.47, "RPBE": 1.57}, {"member": "tetragonal MoSi₂(110)", "rev-vdW-DF2": 1.6, "r²SCAN+rVV10": 1.71, "optB88-vdW": 1.71, "RPBE": 1.69}, {"member": "tetragonal MoSi₂(112)", "note": "CH2C* moves distant atoms of the slab by up to 0.45 Å, so its energy may include a change of the face itself.", "rev-vdW-DF2": 1.5, "r²SCAN+rVV10": 1.57, "optB88-vdW": 1.52, "RPBE": 1.5}, {"member": "tetragonal WSi₂(112)", "note": "CH2C* moves distant atoms of the slab by up to 0.43 Å, so its energy may include a change of the face itself.", "rev-vdW-DF2": 1.05, "r²SCAN+rVV10": 1.07, "optB88-vdW": 1.11, "RPBE": 1.09}, {"member": "β-Mo₂N(001)", "note": "The top had the program's warning on its electronic state: density in vacuum.", "rev-vdW-DF2": 0.77, "r²SCAN+rVV10": 0.79, "optB88-vdW": 0.8, "RPBE": 0.9}, {"member": "γ-TiAl(110)", "rev-vdW-DF2": 0.55, "r²SCAN+rVV10": 0.53, "optB88-vdW": 0.64, "RPBE": 0.71}, {"member": "δ-Ni₂Si(100)", "rev-vdW-DF2": 1.16, "r²SCAN+rVV10": 1.19, "optB88-vdW": 1.17, "RPBE": 1.16}, {"member": "ε-TaN(10-11)", "rev-vdW-DF2": 0.62, "r²SCAN+rVV10": 0.56, "optB88-vdW": 0.67, "RPBE": 0.9}, {"member": "η₂-CuAl(001)", "rev-vdW-DF2": 1.07, "r²SCAN+rVV10": 1.05, "optB88-vdW": 1.1, "RPBE": 1.21}, {"member": "θ-CuAl₂(001)", "note": "CHC* moves distant atoms of the slab by up to 0.54 Å, so its energy may include a change of the face itself.", "rev-vdW-DF2": 1.43, "r²SCAN+rVV10": 1.61, "optB88-vdW": 1.36, "RPBE": 1.49}, {"member": "θ-CuAl₂(101)", "note": "CH2C* moves an atom of the slab by 0.76 Å, so it doesn't simply lie on the face as that was cut.", "rev-vdW-DF2": 1.12, "r²SCAN+rVV10": 1.19, "optB88-vdW": 1.19, "RPBE": 1.35}], "agreement": {"margin": 0.05, "all methods but RPBE": {"on_each_member's_sign": {"agree": 64, "disagree": 0}, "on_each_pair's_order": {"agree": 1669, "disagree": 79, "too_close_to_tell": 268}}, "all methods": {"on_each_member's_sign": {"agree": 64, "disagree": 0}, "on_each_pair's_order": {"agree": 1620, "disagree": 114, "too_close_to_tell": 282}}, "r²SCAN+rVV10 against rev-vdW-DF2": {"on_each_member's_sign": {"agree": 64, "disagree": 0}, "on_each_pair's_order": {"agree": 1742, "disagree": 33, "too_close_to_tell": 241}, "mean_difference": 0.00516, "mean_absolute_difference_as_percent_of_the_mean_size": 6.3, "mean_absolute_difference_in_changes_between_members_as_percent_of_their_mean_size": 19.4}, "optB88-vdW against rev-vdW-DF2": {"on_each_member's_sign": {"agree": 64, "disagree": 0}, "on_each_pair's_order": {"agree": 1768, "disagree": 12, "too_close_to_tell": 236}, "mean_difference": 0.0498, "mean_absolute_difference_as_percent_of_the_mean_size": 7.0, "mean_absolute_difference_in_changes_between_members_as_percent_of_their_mean_size": 14.8}, "RPBE against rev-vdW-DF2": {"on_each_member's_sign": {"agree": 64, "disagree": 0}, "on_each_pair's_order": {"agree": 1719, "disagree": 42, "too_close_to_tell": 255}, "mean_difference": 0.0911, "mean_absolute_difference_as_percent_of_the_mean_size": 12.2, "mean_absolute_difference_in_changes_between_members_as_percent_of_their_mean_size": 23.6}}}]}